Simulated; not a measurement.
{"formula": "Ta4SiP", "space_group": "P4/mcc", "property": "optical response and colour of a metal", "method": {"name": "r²SCAN", "program": "dft", "known_error": "In our tests on 21 metals, its reflectance near 633 nm missed the measured one by 4 percentage points in the median, but by 19 to 28 in copper, TiN and AuAl₂, and in an earlier test by 38 in VN."}, "notes": ["The spectrum is that of independent particles, without local fields or spin–orbit coupling. The free electrons' damping isn't calculated, but taken as 0.1 eV. The transitions between bands are smeared by 0.1 eV, and their lifetimes, which would smooth peaks and dips, are left out.", "A reflectance is a flat surface's at normal incidence, and the colour is that of its mirror reflection in daylight. They and ε are means over polarisations. The film is free-standing and has that mean ε, and the sunlight is AM1.5G. The sphere is far smaller than the wavelength, and a value for a range is a mean over photon energy.", "The lowest plasmon is taken as the first energy at which ε₁ rises through zero with an ε₂ under 2, or under 5 if that zero is sharp. The strongest peak of energy loss can lie far higher. Over 8 eV ε₁ often grazes zero, so the plasmon can be many eV wide, and another zero could have counted. Its energy hasn't been tested against measurement."], "structure": {"cell": {"a": 6.069, "c": 5.118}, "sites": [["Ta", "8m", 0.1689, 0.3391, 0], ["Si", "2a", 0, 0, 0.25], ["P", "2c", 0.5, 0.5, 0.25]], "relaxed_in": "r²SCAN", "starting_structure": "a calculated one from the Alexandria database"}, "values": {"unscreened_plasma_energy_of_free_electrons_eV": 3.93, "least_unscreened_plasma_energy_over_polarisations_eV": 3.76, "polarisation_of_plasmon_and_onset": "along c", "lowest_plasmon_eV": 21.54, "interband_onset_eV": null, "reflectance_percent": {"450 nm": 51, "550 nm": 52, "633 nm": 51, "650 nm": 50}, "permittivity_at_633_nm": {"ε1": 7.2, "ε2": 22}, "interband_ε2": {"0.5 eV": 58, "0.75 eV": 39, "1 eV": 33, "1.25 eV": 29, "1.5 eV": 24, "2 eV": 22, "3 eV": 19, "5 eV": 12}, "colour_CIELAB": {"L*": 77, "a*": -1, "b*": 0, "C*": 1}, "sunlight_absorbed_by_an_opaque_piece_percent": 44, "daylight_through_a_10_nm_film_percent": 20, "width_of_hyperbolic_range_eV": 0.0, "absorption_of_a_small_sphere_in_water_um2_per_um3": {"400 to 700 nm": 11, "700 to 1350 nm": 5.2}, "mean_interband_ε2_from_800_to_2500_nm": 35}, "ground_state": {"method": "r²SCAN", "program": "dft", "energy_above_hull_meV_per_atom": 71, "magnetic_order": "none"}, "notes_on_the_results": {"notes": ["The free electrons' plasma energy is 3.93 eV (3.8 across c and 4.2 along c). The plasmon is given for light polarised along c, where the crystal conducts best. That polarisation's ε₁ first rises through zero at 1.69 eV, but with an ε₂ of 16 that is too damped to count as a plasmon. The lowest zero that is sharp, or has little loss, is the plasmon at 21.54 eV.", "For light polarised along c, the ε₂ of the transitions between bands is already over 1 at 0.3 eV, the lowest energy that is looked at, so no onset is given. A clear window, in which it stays under 1 just above the plasmon, is looked for only where the plasmon lies under 5 eV.", "At 633 nm, depending on the polarisation, it reflects 53% across c and 45% along c, a contrast of 8 points.", "The absorption of a small sphere of it in water has no strong, clear peak between 0.5 and 5 eV, but rises to 39 μm² per μm³ by 5 eV. The sphere's plasmon needs ε₁ near −3.5 and a small ε₂.", "From 3.08 eV to 4.36 eV, ε₁ is negative for one polarisation and positive for another, and that is the widest of several such stretches. But to count as hyperbolic it has to be larger in size than ε₂ in both, and no such range is 0.05 eV wide. Within that stretch it comes nearest at 3.54 eV, where ε is −2.6 + 14i across c and 2.3 + 13i along c."]}, "run_times": {"this_property": ["r²SCAN single point with independent-particle optics (12 atoms, 300 k-points, 150-point k-mesh for the optics, 160 bands, k·p interpolation between the k-points): 68 s on 4 vCPUs (AMD EPYC)."]}}